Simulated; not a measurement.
{"formula": "Pd2Te3Se", "space_group": "C2/m", "property": "relaxed structure and formation energy", "method": {"name": "r²SCAN+rVV10", "program": "dft", "known_error": "On layered crystals in our tests, it missed measured formation enthalpies by 0.08 eV per atom and volumes by 1.9% on average. Its competing phases and elements may have used any of our builds. Put on one zero, their energies agreed within 0.13 meV per atom in nine of ten, but about one magnetic run in fifty ended in another state."}, "notes": ["The values with spin–orbit coupling rest on a further run, with no atom moved. All the others leave it out.", "The hull is built from a list of measured and predicted phases of these elements, in the same method. Most of those were relaxed by a learned potential and then loosely by DFT, which in a few left the potential's cell as it was.", "In our tests the cohesive energies of 22 transition metals missed by 0.4 eV per atom on average, and a compound carries its elements' errors in proportion.", "The states at the Fermi level are averaged over about 0.1 eV.", "A label such as Pd1 counts that element's sites, in the structure's order.", "The formation energy is relative to fcc Pd (ferromagnetic in r²SCAN+rVV10, unlike the real metal; the moments lower that metal by about 10 meV per Pd atom), trigonal Te and trigonal Se.", "Our list of phases has no other structure of this formula, so none was compared."], "values": {"formation_energy_eV_per_atom": -0.272, "energy_above_hull_meV_per_atom": 73, "cohesive_energy_eV_per_atom": 3.46, "band_gap_eV": 0.0, "states_at_fermi_level_per_eV_per_atom": 0.37, "unenhanced_sommerfeld_coefficient_mJ_per_K2_per_mol_of_atoms": 0.88, "density_g_per_cm3": 7.35, "volume_Å3_per_atom": 25.39, "magnetic_order": "none", "formation_energy_with_spin_orbit_eV_per_atom": -0.272, "band_gap_with_spin_orbit_eV": 0.0, "states_at_fermi_level_with_spin_orbit_per_eV_per_atom": 0.43, "dimensions_of_bonding": 2, "is_polar": false, "nearest_neighbours_Å": {"Pd–Se": 2.53, "Pd–Te": 2.66}, "neighbours": {"Pd1": "6 Te (2 at 2.66 and 4 at 2.68 Å) [PdTe₆ octahedron, angles 86 to 94°]", "Pd2": "2 Se at 2.53 Å and 4 Te at 2.69 Å [PdSe₂Te₄ octahedron, angles 83 to 97°]", "Pd3": "2 Se at 2.55 Å and 4 Te (2 at 2.67 and 2 at 2.70 Å) [PdSe₂Te₄ octahedron, angles 83 to 97°]", "Te1": "3 Pd (1 at 2.66 and 2 at 2.70 Å)", "Te2": "3 Pd (1 at 2.67, 1 at 2.68 and 1 at 2.69 Å)", "Se": "3 Pd (1 at 2.53 and 2 at 2.55 Å)"}, "shortest_distances_of_other_pairs_Å": {"Pd–Pd": 3.89}, "lowest_mixture_of_other_formulas": [{"formula": "PdTe2", "space_group": "P-3m1", "share_of_atoms": 0.5, "formation_energy_eV_per_atom": -0.349, "structure_is_from": "the Materials Project"}, {"formula": "PdTeSe", "space_group": "P3m1", "share_of_atoms": 0.5, "formation_energy_eV_per_atom": -0.34, "structure_is_from": "the Materials Project"}], "energy_above_that_mixture_meV_per_atom": 73}, "structure": {"cell": {"a": 12.805, "b": 7.876, "c": 6.971, "beta": 119.94}, "sites": [["Pd", "2a", 0, 0, 0], ["Pd", "2b", 0, 0.5, 0], ["Pd", "4f", 0.25, 0.25, 0.5], ["Te", "4i", 0.2398, 0, 0.2254], ["Te", "8j", 0.0095, 0.2483, 0.2702], ["Se", "4i", 0.273, 0, 0.7509]], "relaxed_in": "r²SCAN+rVV10", "before_relaxation": {"source": "a calculated one from the Alexandria database", "space_group": "C2/m", "cell": {"a": 13.675, "b": 8.178, "c": 6.609, "beta": 118.46}, "sites": [["Pd", "2a", 0, 0, 0], ["Pd", "2b", 0, 0.5, 0], ["Pd", "4f", 0.25, 0.25, 0.5], ["Te", "4i", 0.2245, 0, 0.2004], ["Te", "8j", 0.0271, 0.2491, 0.2915], ["Se", "4i", 0.2855, 0, 0.7724]]}}, "notes_on_the_results": {"notes": ["DFT reaches this structure both by itself and after a learned potential has taken the relaxation's first steps. No distortion of lower symmetry was looked for, except any that an order of spins or orbitals brings, so the crystal may be unstable against one.", "Through its 6 Te, Pd1 shares edges with 6 Pd. Through their 4 Te and 2 Se, Pd2 and Pd3 each share edges with 6 Pd.", "The strongest bonds, judged by their lengths, form layers, and the shortest contact between those is Te–Te at 3.33 Å.", "No lower state came from starting with parallel spins."]}, "run_times": {"relaxation_and_ground_state": ["The learned potential PET-MAD, first guess at the structure, which DFT may not use (12 atoms): 12 s on 4 vCPUs (Intel Xeon).", "r²SCAN+rVV10 single point, 2 runs (12 atoms, spin-polarised): 22 s (36 k-points) and 22 s (30 k-points) on 4 vCPUs (AMD EPYC).", "r²SCAN+rVV10 single point, 3 runs (12 atoms, 105 k-points, light settings): from 7 s to 12 s (spin-polarised) on 16 vCPUs (AMD EPYC), summing to 27 s.", "r²SCAN+rVV10 relaxation, 4 runs (12 atoms): from 9 s (48 k-points, 6 steps) to 43 s (336 k-points, 7 steps) on 16 vCPUs, summing to 93 s.", "r²SCAN+rVV10 single point with band energies (12 atoms, 150 k-points, bands at 238 k-points): 20 s on 16 vCPUs (AMD EPYC).", "r²SCAN+rVV10 single point with density of states (12 atoms, 75 k-points, 600-point k-mesh for the density of states): 16 s on 16 vCPUs (AMD EPYC).", "r²SCAN+rVV10+SOC single point with density of states (12 atoms, 75 k-points, 600-point k-mesh for the density of states): 52 s on 16 vCPUs (AMD EPYC).", "Together these used 59 vCPU-minutes."]}}